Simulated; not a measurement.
{"material": "amorphous SiO₂/largely crystalline HfO₂ with an oxide layer of 75% Mg and 25% Y", "family": "dipole layers between amorphous silica and largely crystalline hafnia", "design": {"dopant": "Mg", "codopant": "Y", "share": 25}, "added_cations_1e14_per_cm2": {"Mg": 5.44, "Y": 1.81}, "method": "Learned potentials made this structure. NEP89 quenched the two films, and PET-MAD relaxed them, and then, with every mass set to 25 u, melted the middle of the stack at 5000 K, held it at 3200 K for 4.5 ps, cooled it to 1400 K in 9 ps and then to 100 K, and relaxed it. r²SCAN at 500 eV (PAW, Γ point, dipole correction) then relaxed it for up to 12 steps, towards 0.12 eV/Å. Atoms tagged 0 stayed where the potentials put them, and those tagged 2 moved as one body. The undoped stacks' and crystalline oxides' values were calculated beforehand in the DFT code, with the same PAW files. A threshold shift is the vacuum step of a blank, which is the same stack with a layer of HfO₂, less this stack's.", "check_against_measurements": "This method missed its check: for six elements, differences between mean shifts were 0.32 V off, where 0.25 was allowed and predicting no change gives 0.44. That supports a large change's direction, and not its size. The other quantities are unchecked. Measured with Y alone, in other stacks: −0.14 V for 0.1 nm of its oxide, and −0.22 V for 0.7 nm (Zheng et al., IEEE Transactions on Electron Devices, 2022).", "limits": "There is no silicon channel, gate metal or fixed charge, and the layer was put at the interface by hand. The potentials have no explicit long-range electrostatics. PET-MAD's energies favour large dipoles more than r²SCAN's do, so it probably exaggerates differences between layers. The slab's free faces can set its gap. The melt's height is fixed by an assumed volume for each oxide, which the added thickness mostly repeats.", "note": "This is one small glass. Its step scatters from glass to glass by 0.6 to 1.2 V, depending on the layer, so only the mean of many is a prediction. A state's shares are as the DFT code divides it among the atoms, and another division would give other shares.", "zero_of_the_shifts": "The blank only adds HfO₂ to HfO₂, which should shift nothing, yet its vacuum step lies 0.26 ± 0.05 V from that of the stack with no layer, for an unknown cause. So the zero of these shifts is unsure by about that much, and those from the blank were mostly more negative than the measured ones.", "threshold_shift_of_all_cells_V": {"mean": -0.3, "standard_error": 0.068, "cells": 128, "mean_from_the_stack_with_no_layer": -0.035}, "r2SCAN": {"vacuum_step_hafnia_less_silica_eV": -1.225, "slab_gap_eV": 4.245, "highest_filled_state_shares": {"Si": 0.0, "O": 0.95, "Hf": 0.04, "Mg": 0.01, "Y": 0.0}, "lowest_empty_state_shares": {"Si": 0.0, "O": 0.39, "Hf": 0.59, "Mg": 0.0, "Y": 0.0}, "threshold_shift_V": -0.608, "largest_force_left_eV_per_angstrom": 0.095, "dopants": {"Mg": {"effective_coordination_number": 4.13, "oxygen_bond_angstrom": 2.027, "share_of_its_oxygens_on_Si": 0.43, "share_of_its_oxygens_on_Hf": 0.76}, "Y": {"effective_coordination_number": 4.46, "oxygen_bond_angstrom": 2.251, "share_of_its_oxygens_on_Si": 0.56, "share_of_its_oxygens_on_Hf": 0.44}}, "Si_O_Si_bridges": 43, "oxygens_on_one_Si": 10, "O_O_bonds": 0}, "structure_from_the_learned_potentials": {"cell_angstrom": [10.5, 10.5, 28.0], "elements": "Si O O O O Si O Si O O O O O O O O Si O O O O Si Si O Si Si Si Si O O O O O O O O O Si O O O Si Si O O O Si O Si Si Si Si O O Si O O O O O O O Si Si O O Si Si O Si O O Hf O O O Hf O O Hf O Hf Hf Hf O O O Hf Hf Hf O O O O O O O O O O O Hf O Hf Hf O O O Hf Hf O Hf O Hf O O O O O Hf Hf O O O O O Hf O O O O Hf Hf O Hf O O O O O O O Hf Hf Mg O Mg O Y O Mg O Y Mg O Mg O O Mg O O", "tags": "11111001100110100000000001110111011111111100100110011011011010110000000121211111112121121212121212212222112111111121222221222111221221112222122211111111111111111", "positions_angstrom": [[1.567, 9.716, 11.304], [7.786, 2.488, 12.77], [9.68, 2.318, 14.613], [2.151, 8.324, 10.736], [4.218, 10.29, 10.462], [8.188, 0.898, 6.717], [1.486, 5.811, 5.068], [4.01, 0.584, 11.868], [8.704, 7.705, 12.951], [5.612, 6.841, 7.064], [10.018, 4.666, 8.327], [9.242, 3.406, 10.741], [9.792, 5.891, 14.645], [2.063, 1.444, 7.688], [8.765, 8.832, 10.382], [3.98, 1.221, 5.739], [5.26, 0.381, 6.31], [0.76, 6.857, 7.383], [5.217, 0.581, 7.911], [10.128, 4.132, 5.821], [8.543, 2.496, 7.044], [6.962, 6.324, 7.863], [1.515, 7.2, 5.977], [6.756, 0.891, 5.905], [4.861, 9.972, 9.019], [1.659, 6.804, 10.932], [0.105, 2.502, 10.63], [8.122, 2.011, 14.29], [9.312, 0.175, 5.743], [5.318, 6.441, 11.405], [0.06, 6.894, 11.332], [2.353, 3.449, 12.836], [3.102, 7.544, 6.191], [0.17, 9.342, 12.106], [6.576, 4.001, 11.097], [2.516, 0.0, 12.394], [6.31, 9.438, 9.608], [2.918, 3.391, 11.301], [1.572, 0.043, 9.942], [10.363, 1.675, 9.216], [6.252, 5.552, 9.128], [5.514, 5.081, 10.511], [1.259, 4.335, 5.781], [4.125, 8.691, 8.326], [1.661, 5.896, 9.602], [7.865, 5.227, 6.998], [2.407, 1.551, 6.058], [8.455, 5.083, 12.524], [8.494, 6.17, 13.702], [0.943, 5.465, 8.204], [9.067, 4.085, 7.076], [7.782, 9.138, 9.062], [5.0, 0.481, 13.133], [0.387, 9.993, 7.607], [9.597, 8.18, 11.63], [7.207, 2.987, 15.284], [1.448, 0.438, 5.362], [0.257, 1.633, 11.969], [4.593, 8.027, 13.412], [7.754, 7.709, 8.296], [1.547, 3.292, 10.395], [8.077, 10.421, 8.062], [8.028, 3.726, 11.757], [4.265, 6.628, 12.65], [0.643, 8.482, 5.424], [5.111, 9.277, 5.986], [0.287, 9.986, 5.984], [4.492, 8.036, 6.869], [2.027, 2.975, 5.324], [0.948, 0.635, 8.608], [1.867, 4.512, 7.284], [4.485, 5.406, 13.681], [8.46, 9.766, 21.394], [7.17, 6.103, 14.604], [4.58, 9.76, 22.88], [6.032, 1.21, 16.978], [10.02, 0.971, 18.738], [5.991, 9.117, 15.623], [1.129, 4.825, 17.699], [2.64, 6.166, 17.201], [6.48, 4.596, 17.255], [4.71, 8.068, 18.851], [0.626, 1.005, 22.491], [2.078, 9.912, 17.332], [7.345, 1.018, 21.11], [9.012, 6.233, 19.135], [8.417, 8.145, 17.189], [5.877, 1.012, 22.504], [5.7, 4.804, 15.281], [3.218, 6.251, 21.4], [3.457, 8.237, 17.184], [1.771, 9.753, 22.918], [5.971, 2.792, 18.96], [4.58, 6.254, 22.881], [3.444, 6.307, 19.205], [1.772, 6.25, 22.918], [2.144, 6.252, 15.255], [7.025, 6.266, 22.932], [1.775, 2.751, 22.917], [9.043, 4.117, 17.1], [4.63, 4.51, 20.916], [0.628, 8.003, 22.495], [4.626, 1.008, 20.919], [0.627, 4.503, 22.494], [2.115, 2.778, 17.557], [3.484, 9.818, 19.27], [4.583, 2.762, 22.873], [3.584, 4.308, 17.413], [7.439, 2.737, 17.493], [9.817, 8.159, 18.724], [2.681, 6.35, 12.125], [4.752, 1.059, 18.721], [0.814, 7.546, 17.369], [10.04, 4.364, 18.816], [9.873, 1.017, 20.907], [3.427, 2.62, 19.274], [9.877, 8.011, 20.911], [4.63, 8.002, 20.922], [9.83, 9.766, 22.865], [5.876, 4.513, 22.506], [8.463, 6.266, 21.399], [1.585, 3.232, 15.52], [7.348, 8.014, 21.114], [7.026, 2.764, 22.926], [7.022, 9.764, 22.923], [8.697, 9.791, 19.278], [5.0, 4.631, 18.795], [5.969, 9.632, 18.5], [2.099, 1.003, 21.103], [9.831, 6.261, 22.872], [8.66, 2.748, 19.246], [8.461, 2.767, 21.395], [3.216, 9.754, 21.401], [0.676, 9.716, 18.815], [7.229, 9.902, 16.956], [1.552, 9.603, 15.421], [9.874, 4.514, 20.91], [2.103, 8.001, 21.109], [7.348, 4.52, 21.115], [2.099, 4.502, 21.104], [0.7, 2.702, 19.058], [9.833, 2.762, 22.867], [5.879, 8.01, 22.508], [3.216, 2.754, 21.396], [7.565, 6.288, 17.651], [3.38, 1.026, 17.207], [5.499, 1.57, 15.013], [6.01, 6.508, 18.867], [1.179, 1.664, 13.887], [4.667, 6.215, 16.279], [4.455, 7.927, 15.411], [8.591, 0.983, 17.254], [0.576, 7.671, 15.204], [10.246, 4.078, 15.537], [3.843, 2.067, 11.32], [2.919, 4.354, 14.455], [0.868, 1.113, 17.186], [4.532, 3.229, 15.039], [6.132, 9.498, 13.718], [7.456, 0.531, 14.535], [4.004, 4.42, 10.566]]}, "structure_after_r2SCAN": {"cell_angstrom": [10.5, 10.5, 28.0], "elements": "Si O O O O Si O Si O O O O O O O O Si O O O O Si Si O Si Si Si Si O O O O O O O O O Si O O O Si Si O O O Si O Si Si Si Si O O Si O O O O O O O Si Si O O Si Si O Si O O Hf O O O Hf O O Hf O Hf Hf Hf O O O Hf Hf Hf O O O O O O O O O O O Hf O Hf Hf O O O Hf Hf O Hf O Hf O O O O O Hf Hf O O O O O Hf O O O O Hf Hf O Hf O O O O O O O Hf Hf Mg O Mg O Y O Mg O Y Mg O Mg O O Mg O O", "tags": "11111001100110100000000001110111011111111100100110011011011010110000000121211111112121121212121212212222112111111121222221222111221221112222122211111111111111111", "positions_angstrom": [[1.509, 9.807, 11.289], [7.735, 2.395, 12.507], [9.596, 2.525, 14.356], [1.983, 8.431, 10.581], [4.225, 10.265, 10.459], [8.188, 0.898, 6.717], [1.486, 5.811, 5.068], [3.951, 0.659, 11.778], [8.55, 7.791, 12.753], [5.612, 6.841, 7.064], [10.018, 4.666, 8.327], [9.218, 3.49, 10.678], [9.842, 6.133, 14.353], [2.063, 1.444, 7.688], [8.827, 8.94, 10.288], [3.98, 1.221, 5.739], [5.26, 0.381, 6.31], [0.76, 6.857, 7.383], [5.217, 0.581, 7.911], [10.128, 4.132, 5.821], [8.543, 2.496, 7.044], [6.962, 6.324, 7.863], [1.515, 7.2, 5.977], [6.756, 0.891, 5.905], [4.861, 9.972, 9.019], [1.594, 6.899, 10.843], [0.044, 2.516, 10.536], [8.067, 2.096, 14.066], [9.312, 0.175, 5.743], [5.256, 6.553, 11.067], [0.004, 6.933, 11.284], [2.29, 3.606, 12.568], [3.102, 7.544, 6.191], [0.15, 9.345, 12.145], [6.474, 4.039, 11.055], [2.51, 0.028, 12.36], [6.312, 9.431, 9.604], [2.835, 3.428, 11.069], [1.608, 0.177, 9.96], [10.282, 1.628, 9.16], [6.277, 5.444, 9.026], [5.444, 5.087, 10.365], [1.259, 4.335, 5.781], [4.125, 8.691, 8.326], [1.643, 5.917, 9.586], [7.865, 5.227, 6.998], [2.407, 1.551, 6.058], [8.271, 5.079, 12.541], [8.44, 6.305, 13.574], [0.943, 5.465, 8.204], [9.067, 4.085, 7.076], [7.774, 9.152, 9.03], [4.955, 0.681, 13.042], [0.387, 9.993, 7.607], [9.566, 8.241, 11.539], [7.06, 3.129, 14.892], [1.448, 0.438, 5.362], [0.253, 1.638, 11.863], [4.661, 8.25, 13.049], [7.754, 7.709, 8.296], [1.462, 3.297, 10.173], [8.077, 10.421, 8.062], [7.95, 3.748, 11.65], [4.288, 6.848, 12.339], [0.643, 8.482, 5.424], [5.111, 9.277, 5.986], [0.287, 9.986, 5.984], [4.492, 8.036, 6.869], [2.027, 2.975, 5.324], [0.948, 0.635, 8.608], [1.867, 4.512, 7.284], [4.55, 5.629, 13.355], [8.36, 10.096, 20.888], [7.231, 6.345, 14.636], [4.48, 10.09, 22.374], [5.981, 1.472, 16.594], [9.959, 1.314, 18.257], [5.964, 9.25, 15.385], [1.016, 5.203, 17.238], [2.553, 6.499, 16.77], [6.44, 4.877, 16.857], [4.69, 8.422, 18.348], [0.526, 1.335, 21.985], [2.017, 10.203, 16.925], [7.245, 1.348, 20.605], [8.926, 6.578, 18.588], [8.514, 8.493, 16.597], [5.777, 1.342, 21.999], [5.607, 4.984, 14.956], [3.118, 6.581, 20.894], [3.408, 8.566, 16.698], [1.671, 10.083, 22.413], [5.824, 3.131, 18.519], [4.48, 6.584, 22.376], [3.414, 6.669, 18.73], [1.672, 6.58, 22.413], [2.128, 6.647, 14.813], [6.925, 6.596, 22.427], [1.675, 3.081, 22.412], [8.937, 4.394, 16.623], [4.53, 4.84, 20.411], [0.528, 8.333, 21.99], [4.526, 1.338, 20.413], [0.527, 4.833, 21.988], [2.05, 3.097, 17.143], [3.366, 10.14, 18.761], [4.483, 3.092, 22.368], [3.482, 4.627, 17.055], [7.336, 3.027, 17.105], [9.762, 8.481, 18.227], [2.688, 6.532, 11.977], [4.665, 1.367, 18.254], [0.835, 7.946, 16.936], [9.919, 4.72, 18.311], [9.773, 1.347, 20.401], [3.272, 2.832, 18.81], [9.777, 8.341, 20.406], [4.53, 8.332, 20.416], [9.73, 10.096, 22.359], [5.777, 4.843, 22.001], [8.363, 6.596, 20.894], [1.52, 3.543, 15.148], [7.248, 8.344, 20.608], [6.926, 3.094, 22.421], [6.923, 10.094, 22.418], [8.582, 10.095, 18.723], [4.969, 5.057, 18.316], [5.91, 9.994, 18.136], [1.999, 1.333, 20.597], [9.731, 6.591, 22.367], [8.56, 3.079, 18.787], [8.361, 3.097, 20.89], [3.116, 10.084, 20.896], [0.59, 10.071, 18.38], [7.247, 10.205, 16.583], [1.415, 10.01, 14.98], [9.775, 4.844, 20.405], [2.003, 8.331, 20.604], [7.248, 4.85, 20.61], [2.0, 4.832, 20.599], [0.585, 3.052, 18.566], [9.733, 3.092, 22.361], [5.779, 8.34, 22.003], [3.116, 3.084, 20.89], [7.522, 6.645, 16.894], [3.33, 1.321, 16.674], [5.265, 1.809, 14.752], [6.02, 6.908, 18.299], [1.096, 1.712, 13.875], [4.59, 6.44, 15.935], [4.424, 8.138, 15.025], [8.548, 1.341, 16.804], [0.506, 8.033, 14.763], [10.199, 4.318, 15.139], [3.726, 2.082, 11.108], [2.823, 4.655, 14.058], [0.819, 1.427, 16.708], [4.376, 3.486, 14.75], [6.188, 9.712, 13.51], [7.539, 0.573, 14.384], [3.942, 4.446, 10.356]]}, "run_times": ["melt and quench of 2 cells with the learned potential PET-MAD, 64 runs (161 atoms): 2,203 to 5,291 s each on 4 vCPUs (AMD EPYC, Intel Xeon).", "r²SCAN relaxation, 128 runs (161 atoms): 107 to 1,640 s each on 16 vCPUs (AMD EPYC, Intel Xeon).", "HSE06 single point, 4 runs (161 atoms): 355 to 599 s each on 16 vCPUs (AMD EPYC)."]}